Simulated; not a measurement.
{"formula": "CeGaSn2Cl8", "space_group": "P-1", "property": "band gap", "method": {"name": "HSE06, without phonons or spin–orbit coupling", "program": "dft", "known_error": "We have no test on such magnets, and in our tests on 44 magnetic insulators of 3d metals HSE06 missed the measured gap by 0.7 eV on average."}, "notes": ["The least direct gap is taken within one spin.", "Spin–orbit coupling, which is left out, splits a partly filled f shell, and may change this gap markedly.", "Coordinates of k are in the reciprocal axes of the conventional cell.", "The remaining notes are on the crystal's structure and ground state.", "r²SCAN+U can choose the wrong magnetic order, or give one to a crystal that really has none."], "caution": "The crystal's structure or ground state is in some doubt; see the notes after the results.", "values": {"band_gap_eV": 3.84, "gap_type": "indirect", "valence_top_at": "zone-boundary point k = (0, 0, 0.5)", "conduction_bottom_at": "zone-boundary point k = (0, 0.5, 0)", "least_direct_gap_eV": 4.1, "least_direct_gap_at": "zone-boundary point k = (0, 0, 0.5)", "band_gap_with_spin_orbit_eV": null, "sizes_of_the_largest_moments_within_atomic_spheres_μB": {"Ce": 0.98}}, "structure": {"cell": {"a": 6.255, "b": 6.711, "c": 9.022, "alpha": 88.59, "beta": 87.27, "gamma": 89.61}, "sites": [["Ce", "1a", 0, 0, 0], ["Ga", "1b", 0, 0, 0.5], ["Sn", "2i", 0.4851, 0.5011, 0.2588], ["Cl", "2i", 0.2144, 0.8153, 0.764], ["Cl", "2i", 0.2606, 0.8742, 0.2249], ["Cl", "2i", 0.2555, 0.3391, 0.9596], ["Cl", "2i", 0.2792, 0.343, 0.5545]], "relaxed_in": "r²SCAN+U (U = 1 eV on Ce)", "starting_structure": "a calculated one from the Alexandria database"}, "ground_state": {"method": "r²SCAN+U", "program": "dft", "energy_above_hull_meV_per_atom": 93, "band_gap_eV": 2.13, "band_gap_with_spin_orbit_eV": 2.05, "magnetic_order": "ferromagnetic", "kind_of_order_is_decided_in_this_method": false}, "notes_on_the_results": {"notes": ["Both edges belong to the majority spin.", "HSE06 with spin–orbit coupling isn't set up here for magnets. The change that the coupling makes in r²SCAN+U would leave a gap of 3.77 eV, but what it does to this partly filled shell there needn't hold in HSE06.", "The remaining notes are on the crystal's structure and ground state.", "The magnetic order is undecided, since the lowest states are too close to rank with confidence."]}, "run_times": {"this_property": ["HSE06 single point with band energies (12 atoms, 24 k-points, bands at 5 k-points, spin-polarised): 20 min on 16 vCPUs (Intel Xeon)."]}}